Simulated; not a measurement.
{"formula": "Ag2SnSe2S", "space_group": "Cmc2_1", "property": "point defect", "of": {"defect": "F on S's site"}, "method": {"name": "HSE06 supercell at one k-point, with the atoms held where r²SCAN+rVV10 left them after a search in PBEsol, and corrected for its size", "program": "VASP 6.6.1, with our DFT code for the band gap and the permittivities, and pydefect 0.10.1 for the correction", "known_error": "Twenty donors' levels were 0.13 eV from measured ones on average, but the eight deeper than 0.1 eV were 0.3 off and the worst 1.2."}, "notes": ["Charges from +1 to −1 were calculated, in a supercell of 48 atoms whose images lie 10.0 Å apart. There, at one mean-value k-point, away from Γ, VASP relaxed twelve defect structures with PBEsol, and then, with r²SCAN+rVV10, the best at each charge that the defect held. A relaxation stops, often at its first step in the second functional, once it is predicted to gain under 4 meV more in the first or 8 meV in the second, and that gain is counted. One that runs out of steps may have up to 50 meV left. The size correction (after Kumagai and Oba) uses a static permittivity of 10.4 to 13.2 by axis, from our DFT code's perturbation theory with r²SCAN. That functional gives this crystal a direct gap of only 0.35 eV, so the permittivity is a rough one, from a coarse k-mesh that avoids the points of high symmetry.", "VASP then ran HSE06 on three of the defect's structures and on the perfect cell, with the atoms held. Those are the states that were stable in r²SCAN or might become so, and the hybrid hasn't tested any other charge. The valence-band top is the perfect cell's highest level, moved by r²SCAN's step from its k-point to the true top, and the gap of 0.8 eV is HSE06's by our DFT code. These values leave out spin–orbit coupling, which hardly changes the ground state's gap.", "Only the nearest neighbours are listed, so longer bonds may be left out.", "The remaining notes are on the crystal's structure and ground state.", "r²SCAN+rVV10 puts Cu's and Ag's filled d levels too high, so such a compound's gap is typically 0.6 to 1.1 eV too narrow, and can close."], "structure": {"cell": {"a": 12.493, "b": 7.324, "c": 6.826}, "sites": [["Ag", "8b", 0.1465, 0.1598, 0], ["Sn", "4a", 0, 0.3315, 0.4779], ["Se", "8b", 0.1699, 0.178, 0.3801], ["S", "4a", 0, 0.3517, 0.8466]], "relaxed_in": "r²SCAN+rVV10", "starting_structure": "a calculated one from the Alexandria database"}, "values": {"host_band_gap_eV": 0.81, "stable_charges": [1, -1], "transition_levels": [{"charges": "+1/-1", "above_valence_band_eV": 0.42, "below_conduction_band_eV": 0.39}]}, "ground_state": {"method": "r²SCAN+rVV10", "program": "our DFT code", "energy_above_hull_meV_per_atom": 39, "magnetic_order": "none"}, "notes_on_the_results": {"notes": ["As the Fermi level rises through the gap, the defect's charge goes from +1 to −1. (+1/−1) lies 0.42 eV above the valence-band top and 0.39 eV below the conduction-band bottom. It takes more than one electron at once (negative U), and there the charge 0 lies 0.17 eV higher.", "Counting from the valence-band top, the study from r²SCAN+rVV10's energies, in the same gap, has (+1/−1) at 0.32 eV.", "At a charge of +1, it has 2 Sn at 2.13 to 2.20 Å, where S had 2 Sn at 2.49 to 2.52 Å and 2 Ag at 2.53 Å (of which 2 Ag are now 3.93 to 4.18 Å away), and lies 0.9 Å off the site, and 2 Ag atoms have moved 0.8 to 1.0 Å away from the defect's site. At a charge of −1, it has 2 Sn at 2.00 to 2.45 Å, where S had 2 Sn at 2.49 to 2.52 Å and 2 Ag at 2.53 Å (of which 2 Ag are now 2.96 to 3.04 Å away), and lies 1.2 Å off the site, and one Sn atom has moved 0.9 Å towards the defect's site."]}, "run_times": {"this_property": ["Our DFT code, r²SCAN single point, 2 runs (12 atoms): 26 s (36 k-points) and 39 s (120 k-points) on 4 vCPUs (Intel Xeon).", "Our DFT code, r²SCAN single point with band energies (12 atoms, 72 k-points, bands at 84 k-points): 13 s on 16 vCPUs (AMD EPYC).", "Our DFT code, r²SCAN single point with band energies, 2 runs (12 atoms): 22 s (64 k-points, bands at 4 k-points) and 36 s (72 k-points, bands at 8 k-points) on 4 vCPUs.", "Our DFT code, HSE06 single point with band energies, 2 runs (12 atoms, 60 k-points): 3.0 min (bands at 1 k-point) and 5.2 min (bands at 5 k-points) on 16 vCPUs (AMD EPYC).", "Our DFT code, HSE06 single point (12 atoms, 60 k-points): 1.9 min on 16 vCPUs (AMD EPYC).", "Our DFT code, r²SCAN DFPT permittivity and Born charges with their ground state (12 atoms, 36 k-points): 4.1 min on 16 vCPUs (AMD EPYC).", "Our DFT code, r²SCAN DFPT Γ-point phonons with their ground state (12 atoms, 36 k-points): 16 min on 16 vCPUs (AMD EPYC).", "pydefect, finite-size charge corrections, 12 runs: 2 to 4 s each on 4 vCPUs (Intel Xeon), summing to 27 s.", "Its runs, timed or not, include those on the perfect crystal, and the semilocal search for the defect's structures."]}}